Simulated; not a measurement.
{"formula": "Au3SbS3", "space_group": "R3c", "property": "self-trapping of a carrier as a small polaron", "of": {"carrier": "electron"}, "method": {"name": "r²SCAN supercell at one k-point, searched from several distortions in PBEsol, with the carrier's self-interaction avoided by taking its energy from an orbital of the distorted, neutral cell and its forces from a run with a twentieth of it", "program": "VASP 6.6.1, with our DFT code for the permittivities", "known_error": "In 34 cases in oxides and halides, of which only three were free holes, it agreed with measurement on whether a carrier traps itself."}, "notes": ["A starting distortion around a single atom was calculated for Au and Sb, and for no other element.", "The values leave out spin–orbit coupling.", "The remaining notes are on the crystal's structure and ground state.", "The gap in r²SCAN is typically 20 to 30% too narrow, by our tests."], "caution": "The crystal's structure or ground state is in some doubt; see the notes after the results.", "structure": {"cell": {"a": 10.952, "c": 9.267}, "sites": [["Au", "18b", 0.0628, 0.281, 0], ["Sb", "6a", 0, 0, 0.3147], ["S", "18b", 0.2102, 0.4445, 0.831]], "relaxed_in": "r²SCAN", "starting_structure": "a guess, made by putting other elements into another crystal's structure, and relaxing or resizing it with learned potentials"}, "values": {"trapping_energy_eV": 0.0}, "ground_state": {"method": "r²SCAN", "program": "our DFT code", "energy_above_hull_meV_per_atom": 3, "magnetic_order": "none"}, "notes_on_the_results": {"notes": ["The supercell has 56 atoms, and its images lie 11.0 Å apart. In that cell, at one mean-value k-point, away from Γ, VASP relaxed four starting distortions with PBEsol, in which none bound the electron, and then the likeliest of them with r²SCAN. In r²SCAN, at that k-point, the undistorted cell's lowest empty orbital is 42% on Au, 30% on S and 28% on Sb, counting only what lies within spheres about the atoms, which would miss much of it if it is s-like.", "No self-trapped electron was found. From the likeliest starting structure it spread too far to count as localised in both functionals, even when the forces that it exerts on the atoms were artificially increased. So the trapping energy is given as 0. A large polaron, wider than the cell, isn't ruled out.", "The remaining notes are on the crystal's structure and ground state.", "Learned potentials relaxed some other structures of this formula and put them higher, and DFT didn't calculate them, so one may still be lower."]}, "run_times": {"this_property": ["Our DFT code, r²SCAN single point (14 atoms, 54 k-points): 14 s on 4 vCPUs (Intel Xeon).", "Our DFT code, r²SCAN DFPT Γ-point phonons, permittivity and Born charges with their ground state (14 atoms, 54 k-points, further k-points of its own for the field's response): 61 s on 16 vCPUs (AMD EPYC)."]}}